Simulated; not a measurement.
{"material": "Cu₆Sn₅ with Al on 2 of 10 Sn sites", "family": "alloyed compounds of solder joints and wire bonds", "design": {"compound": "Cu6Sn5", "pad_additive": "none", "pad_percent": 50, "solder_additive": "Al", "solder_percent": 20}, "formula": "Cu6Sn4Al", "started_from": "a measured structure of the plain compound (Larsson et al., Acta Crystallographica B, 1994; Crystallography Open Database 2101211)", "space_group_of_that_start": "C2/c", "method": "r²SCAN, at 0 K, with the cell and atoms relaxed and without spin–orbit coupling", "check_against_measurements": {"summary": "For plain compounds the change of volume passed its check against diffraction, where differences between two missed by 1.6 percentage points (root mean square, 106 crystals), or 2.1 for those of Fe and Co (19). So did an additive's effect on it in alloys without Fe or Co, missing by 0.8 in 10 series. The heat was compared with calorimetry on 52 crystals, and on 11 additions, whose effects it missed by 3.7 kJ for each mole of atoms, against a bar of 2.5, and the energy above rivals is unchecked.", "properties": {"change of volume": {"bar": "missed, with an error in an additive's effect of 1.01 percentage points in alloys with Fe or Co, the only ones that missed, against a bar of 1 and 1.7 for predicting no change", "least_change_taken_as_resolved": "2.2 percentage points"}, "heat of reaction": {"bar": "missed, with an error in a change of 11 kJ for each mole of atoms, against a bar of 8 and 27 for predicting no change", "least_change_taken_as_resolved": "11.1 kJ/mol of atoms"}}}, "warnings": "The compound is in the lowest of the ordered structures that were tried, which isn't always the one that is known, and it may form only when hot or under pressure. Most measured compounds of Cu, Ni, Fe and Co give out more heat than is calculated, so a positive heat needn't mean that one doesn't form. The rivals are the elements and a list of binary compounds, calculated in the same way, with no solid solutions or ternary compounds. Phonons aren't tested.", "volume_change_on_forming_from_the_solid_elements_percent": -4.57, "heat_of_formation_kJ_per_mole_of_atoms": -5.47, "energy_above_its_rivals_kJ_per_mole_of_atoms": 4.49, "rivals_lowest_mixture_by_shares_of_the_atoms": {"Sn": 0.023, "Cu9Al4": 0.295, "CuSn": 0.682}, "largest_move_of_an_atom_on_relaxing_angstrom": 0.12, "largest_strain_of_the_cells_shape_percent": 0.4, "passes_the_test_of_stability": true, "test_of_stability": "On relaxing, no atom moves by over 0.6 Å and the cell's shape strains by at most 12%. The crystal also lies at most 5 kJ for each mole of atoms above its rivals, or, if the compound without additives already lies above its own rivals, at most 5 kJ more than that.", "volume_cubic_angstrom_per_atom": 16.901, "density_g_per_cm3": 7.888, "structure_before_relaxing": {"cell_angstrom": [[5.4305, -3.5862, 0.0], [5.4305, 3.5862, 0.0], [-1.4833, 0.0, 9.5707]], "symbols": ["Cu", "Cu", "Cu", "Cu", "Cu", "Cu", "Cu", "Cu", "Cu", "Cu", "Cu", "Cu", "Al", "Al", "Sn", "Sn", "Sn", "Sn", "Sn", "Sn", "Sn", "Sn"], "fractional_positions": [[0.0, 0.0, 0.0], [0.0, 0.0, 0.5], [0.8333, 0.1667, 0.25], [0.1667, 0.8333, 0.75], [0.6138, 0.5862, 0.2], [0.3862, 0.4138, 0.8], [0.4138, 0.3862, 0.3], [0.5862, 0.6138, 0.7], [0.189, 0.2028, 0.8917], [0.811, 0.7972, 0.1083], [0.7972, 0.811, 0.6083], [0.2028, 0.189, 0.3917], [0.1943, 0.8057, 0.25], [0.8057, 0.1943, 0.75], [0.7611, 0.4555, 0.4666], [0.2389, 0.5445, 0.5334], [0.5445, 0.2389, 0.0334], [0.4555, 0.7611, 0.9666], [0.0449, 0.3783, 0.1442], [0.9551, 0.6217, 0.8558], [0.6217, 0.9551, 0.3558], [0.3783, 0.0449, 0.6442]]}, "structure_after_relaxing": {"cell_angstrom": [[5.4256, -3.573, -0.0134], [5.4256, 3.573, -0.0134], [-1.506, 0.0, 9.5938]], "symbols": ["Cu", "Cu", "Cu", "Cu", "Cu", "Cu", "Cu", "Cu", "Cu", "Cu", "Cu", "Cu", "Al", "Al", "Sn", "Sn", "Sn", "Sn", "Sn", "Sn", "Sn", "Sn"], "fractional_positions": [[0.0, 0.0, 0.0], [-0.0, -0.0, 0.5], [0.84996, 0.15004, 0.25], [0.15004, 0.84996, 0.75], [0.61513, 0.58224, 0.20546], [0.38487, 0.41776, 0.79454], [0.41776, 0.38487, 0.29454], [0.58224, 0.61513, 0.70546], [0.18203, 0.19928, 0.88829], [0.81797, 0.80072, 0.11171], [0.80072, 0.81797, 0.61171], [0.19928, 0.18203, 0.38829], [0.198, 0.802, 0.25], [0.802, 0.198, 0.75], [0.76991, 0.44208, 0.47321], [0.23009, 0.55792, 0.52679], [0.55792, 0.23009, 0.02679], [0.44208, 0.76991, 0.97321], [0.05664, 0.37287, 0.14334], [0.94336, 0.62713, 0.85666], [0.62713, 0.94336, 0.35666], [0.37287, 0.05664, 0.64334]]}, "additives_sites": "One ordered arrangement, the lowest that the learned potential PET-MAD found on relaxing candidates. It also gave the starting volume.", "unused_percentage": "Where the design's additive is \"none\", nothing is added, and the percentage beside it has no effect.", "run_times": ["search of arrangements with the learned potential PET-MAD (22 atoms): 43 s on 16 vCPUs (AMD EPYC).", "r²SCAN relaxation of the cell, 2 runs (22 atoms): 231 to 317 s each on 16 vCPUs (AMD EPYC, Intel Xeon).", "r²SCAN bands in the DFT code (22 atoms): 48 s on 16 vCPUs (AMD EPYC)."]}